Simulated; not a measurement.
{"title": "Selective deposition: the packing of a layer of Si(nPr)Cl₃ [trichloro(propyl)silane] on amorphous Si₃N₄ with 4.3 NH₂ and 4.3 NH per nm²", "series": [{"series": "Selective deposition: a layer of Si(nPr)Cl₃ [trichloro(propyl)silane] on each surface", "what_changes": "the surface"}, {"series": "Selective deposition: a layer of each inhibitor on amorphous Si₃N₄ with 4.3 NH₂ and 4.3 NH per nm²", "what_changes": "the inhibitor"}], "layer": "a layer of SiC₃H₇Cl₂ from Si(nPr)Cl₃, held by Si–N bonds, in place of some of the face's H", "equation": "Si(nPr)Cl₃ + H* → SiC₃H₇Cl₂* + HCl", "notation": "A star marks what is bound to the surface.", "method": {"slab": "The slab was cut from a glass that learned NEP potentials quenched from the melt, and that r²SCAN+rVV10 relaxed to zero stress. Its lower part is held, and the cut bonds there are capped with H. The learned PET-MAD-S 1.6 annealed both the glass and the slab's top, and r²SCAN+rVV10 then chose among several forms. For this record DFT relaxed all but the 39 held atoms of the slab's 105 (Si₃₁N₄₆H₂₈), in a periodic cell of 10.73 by 10.87 Å at 87° (1.16 nm²) that is 30 Å high.", "dft": "Plane-wave PAW DFT, with a cutoff of 510 eV (around which the plane waves fade out), the Γ point alone, Gaussian smearing of 0.01 eV and a dipole correction. Each gas is one molecule in a box, at the same cutoff. Structures were converged on r²SCAN+rVV10's own forces, nearly always to 0.04 eV/Å, and to 0.1 unless a doubt says otherwise, by our optimiser, in which a learned potential only chooses the next point. Each energy is then a single point with a search for lower electronic states, magnetic ones included. The values in HSE06-D3(BJ), optB88-vdW, rev-vdW-DF2 and ωB97M-V are such single points on r²SCAN+rVV10's structures, and not those methods' own minima or saddles.", "form": "Its form is the product of a first reaction on the clean face: exchange of its Cl with the face's N–H.", "search": "Molecules were added one at a time, from 333 starts in all, which the potential PET-MAD (PET-MAD-S 1.6, learned from r²SCAN without spin), with D3(BJ) added, relaxed and ranked. In that search each took the lowest site that was left, and the earlier ones kept theirs, though DFT may have preferred other sites at each coverage. The best were also annealed from 450 K with a second learned potential. At each listed coverage DFT took a few steps from the best few of each search, and relaxed the lowest. A lower packing may exist.", "lower_forms": "In r²SCAN+rVV10, the search for a precursor's reactions on this layer found the layer with a hole 0.11 eV lower. DFT relaxed each such form, in which molecules or protons have moved. The energies below are the lowest forms', but the structures, their other properties and the run times are the first search's."}, "known_errors": ["This method's transition states missed our check against measurements: r²SCAN+rVV10 put 18 of 19, mostly of small molecules on silicon and metals, lower against the gas than experiments do, and was off by 0.38 eV on average (76% of their mean size, or 3.7 decades in a rate at 250 °C), and rev-vdW-DF2 by 0.30 eV (59%). A second check judged r²SCAN+rVV10's mean errors by pass marks that we fixed beforehand. Its measurements are mostly of small molecules, and its desorptions mostly of weakly bound ones, near 200 K. The 55 free-energy barriers to desorption from metals were 22% off, mostly too high, which passes, but is no better than guessing one value for all (rev-vdW-DF2 was 30% off, mostly too low, and misses). Without Au and Ag r²SCAN+rVV10's error is 32%, which would miss. The 31 on bare oxides and graphite were 18% off, which passes (rev-vdW-DF2 was 29% off, and misses). The 20 prefactors of desorption were 1.5 decades off, mostly too high, which only just passes, but is no better than guessing one value for all. The 16 free-energy barriers to a first reaction on metals were 26% off, mostly too low, which misses (rev-vdW-DF2 was 26% off, mostly too low, and misses). The 14 free-energy barriers to a layer's decomposition on metals were 51% off, mostly too high, which misses, and is no better than guessing one value for all (rev-vdW-DF2 was 50% off, and misses). The worst was four times too high, in a perfect layer that left its fragments no free site, and 3 more layers gave no value. The 10 chances that a precursor reacts at a collision were 4.2 decades off, too high in 8, which misses, and is no better than guessing one value for all (rev-vdW-DF2 was 4.0 decades off, too high in 8, and misses). About half of those references are our estimates from the dose that saturates a face, whereas the calculation is for its best site. The 12 chances that H₂ or CH₄ reacts at a collision with a metal were 1.6 decades off, too high in 12, which passes (rev-vdW-DF2 was 1.0 decades off, too high in 10, and passes). The 43 full layers' densities were 27% off, which misses. On metals the outcome was right for 42 of 43 molecules that react on heating, and 18 of 27 that leave whole, which misses. Another 5 of its slowest cases hadn't ended. No rate was checked for a precursor of Mo, Ru or Hf, on a native oxide, or for any precursor on a layer.", "Of 30 random early layers that were searched again, twice as hard and from another seed, 28 (nine on conductors) were compared in r²SCAN+rVV10, as the other two had since been given another form. The full layer's count changed in 10 (36%), by one molecule in seven and by two in three, so its density is rough. At the same coverage the mean energy of adding moved by 0.05 eV on average (4% of its mean size), either way. The first molecule's moved by over 0.1 eV in five, and by 0.69 eV (32%) at most.", "This is one patch of 1.2 nm² of one glass, whose sites differ from each other and from other patches'. Its top has tetrahedra that share an edge, which may be unusually reactive.", "Every molecule takes one form, that of the first on the clean face, and counts only if it lies about as close to the face as that. Later reactions, such as further bonds to the face or cross-links, are left out, as are the barriers to adding each molecule. The cell holds a whole number of molecules, so the density comes in steps of 0.86 per nm². A real layer has disorder and gaps that so small a cell can't show.", "Energies are electronic ones, extrapolated to no smearing, with no zero-point, thermal or entropy terms and no spin–orbit coupling. They hold for this slab and coverage, and the slab's size wasn't varied for this case.", "These are calculated steps on ideal slabs, and no forecast of whether or where a film grows, even where the methods agree. A rule that we built on such steps called 22 of 50 published cases of selective deposition rightly (44%), where always saying “no selectivity” gets 25.", "The Si₃N₄ slab isn't in its lowest form. The values here count from the slab as it was prepared, unless they say otherwise."], "doubts": ["Some of these results are doubtful; see the notes after them."], "coverages": {"about": "An energy of adding is the equation's, for each molecule that was added since the row before, and is negative where that is favourable. Heights are those of each molecule's top atom above the clean face's four highest heavy atoms. The hidden share and the widest opening (a circle's diameter) are of the molecules' van der Waals spheres, seen from straight above. The spacing is the mean distance to the nearest molecule's foot. Charges are Bader's, for each molecule's largest fragment. All but the energies are r²SCAN+rVV10's.", "in_order": [{"molecules": 0, "per_nm2": 0.0, "protons_on_the_face": {"N–H": 15}, "dipole_e_Å": 0.48, "levels_from_the_vacuum_eV": {"highest_filled": -4.53, "lowest_empty": -0.76}}, {"molecules": 1, "per_nm2": 0.9, "energy_of_adding_eV": {"r²SCAN+rVV10": -0.54, "rev-vdW-DF2": -0.52, "optB88-vdW": -0.7, "HSE06-D3(BJ)": -0.77, "ωB97M-V": -0.68}, "bonds_to_the_face": {"Si–N": {"for_each_molecule": 1.0, "mean_Å": 1.66}}, "heights_Å": [3.8], "spacing_Å": 10.7, "hidden_share": 0.37, "widest_opening_Å": 6.7, "charge_e": 0.75, "protons_on_the_face": {"N–H": 14}, "dipole_e_Å": 0.21, "levels_from_the_vacuum_eV": {"highest_filled": -4.95, "lowest_empty": -1.03}}, {"molecules": 2, "per_nm2": 1.7, "bonds_to_the_face": {"Si–N": {"for_each_molecule": 1.0, "mean_Å": 1.69}}, "heights_Å": [3.5, 4.3], "spacing_Å": 6.8, "hidden_share": 0.68, "widest_opening_Å": 3.1, "charge_e": 0.76, "protons_on_the_face": {"N–H": 13}, "dipole_e_Å": 0.0, "levels_from_the_vacuum_eV": {"highest_filled": -5.26, "lowest_empty": -1.26}}, {"molecules": 3, "per_nm2": 2.6, "is": "the full layer", "bonds_to_the_face": {"Si–N": {"for_each_molecule": 1.0, "mean_Å": 1.69}}, "heights_Å": [4.6, 5.3, 5.7], "spacing_Å": 5.0, "hidden_share": 0.86, "widest_opening_Å": 2.5, "charge_e": 0.77, "protons_on_the_face": {"N–H": 12}, "dipole_e_Å": 0.11, "levels_from_the_vacuum_eV": {"highest_filled": -5.07, "lowest_empty": -1.09}}, {"molecules": 4, "per_nm2": 3.4, "is": "one more than the full layer", "bonds_to_the_face": {"Si–N": {"for_each_molecule": 1.0, "mean_Å": 1.7}}, "heights_Å": [5.0, 5.3, 6.2, 7.0], "spacing_Å": 4.8, "hidden_share": 0.99, "widest_opening_Å": 0.5, "charge_e": 0.78, "protons_on_the_face": {"N–H": 11}, "dipole_e_Å": 0.07, "levels_from_the_vacuum_eV": {"highest_filled": -5.15, "lowest_empty": -1.11}}]}, "full_layer": {"criterion": "By our own criterion the layer is full once further molecules would each gain over 0.8 eV less than the first, on average. That includes 0.3 eV, as its first molecule lies deeper than in the separate calculation on the clean face. The rest is the least limit that we use.", "molecules": 3, "per_nm2": 2.6, "count_by_each_method_among_the_listed_coverages": {"r²SCAN+rVV10": 3, "rev-vdW-DF2": 3, "optB88-vdW": 3, "HSE06-D3(BJ)": 3, "ωB97M-V": 3}}, "values": [{"quantity": "the energy of adding the first molecule", "eV": {"r²SCAN+rVV10": -0.54, "rev-vdW-DF2": -0.52, "optB88-vdW": -0.7, "HSE06-D3(BJ)": -0.77, "ωB97M-V": -0.68}, "agreement": "The slab's 5 methods with dispersion agree on the sign, and span 0.25 eV, or 46% of r²SCAN+rVV10's value."}, {"quantity": "the mean energy of adding a molecule, up to the full layer", "eV": {"r²SCAN+rVV10": -0.23, "rev-vdW-DF2": -0.2, "optB88-vdW": -0.41, "HSE06-D3(BJ)": -0.44, "ωB97M-V": -0.42}, "agreement": "The slab's 5 methods with dispersion agree on the sign, and span 0.24 eV, or 104% of r²SCAN+rVV10's value."}], "structure": {"about": "The full layer as r²SCAN+rVV10 relaxed it, in Å, without the hydrogens on carbon. The vacuum lies along +z.", "cell_in_the_plane": [[10.73, 0.0], [0.59, 10.85]], "molecules": ["Si 0.58 8.87 15.47; C 2.98 9.75 18.83; C 1.73 9.63 17.97; C 2.05 9.26 16.52; Cl -0.91 10.31 15.82; Cl -0.31 7.13 16.15", "Si 5.61 2.22 15.48; C 2.37 3.47 17.91; C 3.48 2.57 17.37; C 4.20 3.19 16.17; Cl 5.00 0.24 15.37; Cl 7.12 2.12 16.91", "Si 6.35 6.96 15.34; C 6.71 9.35 18.81; C 7.12 8.55 17.58; C 5.93 7.95 16.84; Cl 4.62 6.23 14.52; Cl 7.41 5.31 15.99"], "atoms_of_the_face_that_they_are_bonded_to": "N 0.89 8.76 13.83; N 6.24 2.72 13.98; N 7.22 7.81 14.14"}, "notes_on_the_results": {"doubts": ["Its first molecule's energy is -0.54 eV in r²SCAN+rVV10, where the separate calculation of its reactions on the clean face gave -0.04, at another site or in another pose or cell."]}, "run_times": ["search for a layer's packing with the learned potential PET-MAD and D3(BJ), 5 runs (118 to 170 atoms): 242 to 536 s each on 32 vCPUs (AMD EPYC).", "r²SCAN+rVV10 relaxation, with the learned potential PET-MAD choosing the steps, 3 runs (105 to 129 atoms): 20 to 72 s each on 16 vCPUs (AMD EPYC, Intel Xeon).", "r²SCAN+rVV10 single point, with a search for lower electronic states, 7 runs (105 to 153 atoms): 39 to 91 s each on 16 vCPUs (AMD EPYC, Intel Xeon).", "anneals by molecular dynamics, and relaxations with a learned potential, and not DFT, 4 runs (117 to 153 atoms): 107 to 141 s each on one shared H100.", "r²SCAN+rVV10 start of a relaxation, with the learned potential PET-MAD choosing the steps, 20 runs (117 to 153 atoms): 27 to 110 s each on 16 vCPUs (AMD EPYC, Intel Xeon).", "r²SCAN+rVV10 relaxation of a molecule in the DFT code, with the learned potential PET-MAD choosing the steps, 2 runs (2 to 14 atoms): 10 to 49 s each on 8 vCPUs (AMD EPYC).", "r²SCAN+rVV10 single point of a molecule in the DFT code, with a search for lower electronic states, 2 runs (2 to 14 atoms): 12 to 61 s each on 8 vCPUs (AMD EPYC).", "search for a layer's weakest molecule with the learned potential PET-MAD and D3(BJ) (144 atoms): 128 s on 16 vCPUs (AMD EPYC).", "rev-vdW-DF2 single point, with a search for lower electronic states, 6 runs (105 to 153 atoms): 28 to 91 s each on 16 vCPUs (AMD EPYC, Intel Xeon).", "optB88-vdW single point, with a search for lower electronic states, 6 runs (105 to 153 atoms): 32 to 94 s each on 16 vCPUs (AMD EPYC, Intel Xeon).", "HSE06-D3(BJ) single point, with a search for lower electronic states (105 atoms): 11 s on one H200.", "ωB97M-V single point, with a search for lower electronic states (105 atoms): 20 s on one H200.", "HSE06-D3(BJ) single point, with a search for lower electronic states, 5 runs (117 to 153 atoms): 14 to 20 s each on one H100.", "ωB97M-V single point, with a search for lower electronic states, 5 runs (117 to 153 atoms): 27 to 36 s each on one H100.", "rev-vdW-DF2 single point of a molecule in the DFT code, with a search for lower electronic states, 2 runs (2 to 14 atoms): 22 to 34 s each on 8 vCPUs (AMD EPYC, Intel Xeon).", "optB88-vdW single point of a molecule in the DFT code, with a search for lower electronic states, 2 runs (2 to 14 atoms): 34 to 67 s each on 8 vCPUs (Intel Xeon).", "HSE06-D3(BJ) single point of a molecule in the DFT code, with a search for lower electronic states, 2 runs (2 to 14 atoms): 35 to 74 s each on 8 vCPUs (Intel Xeon).", "ωB97M-V single point of a molecule in the DFT code, with a search for lower electronic states, 2 runs (2 to 14 atoms): 53 to 229 s each on 8 vCPUs (Intel Xeon)."]}